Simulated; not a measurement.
{"film": "organosilicate glass (SiCOH) with two methyl groups to three Si", "guest": "Mn", "charge": "0", "method": "Plane-wave PAW DFT in our DFT code, at Γ, in fixed periodic cells with one added atom of the guest. Many starts were proposed by a learned potential, and r²SCAN found every structure here, with a cutoff of 330 eV, coarse grids and a held total spin. Energies are single points at those structures, with a free spin and the program's search for lower electronic states, in r²SCAN, r²SCAN+rVV10 and PBEsol at 570 eV, and in HSE06 and DD-PBE0 at 510 eV. (The cutoffs are smooth, and the program's warnings quote their upper ends, 10% higher.) Another method may prefer another site, spin or path than r²SCAN's. DD-PBE0 is PBE0 with 1/ε∞ of exact exchange, here 0.48. A full shell with a wide gap was tested for a magnetic state only in r²SCAN. There is no spin–orbit coupling, and no thermal or zero-point term. A cell's highest filled and lowest empty Kohn–Sham levels are given where they lie at the guest, shifted for its images, which can put them outside the gap.", "cells": "The film is modelled by 5 periodic cells, with no surface, which were chosen from 12 for a low energy and a wide gap. Each was built from chosen groups, with no dangling bond, by Wooten, Winer and Weaire's bond switching on our own rough springs, at a chosen 1.45 g/cm³, so its chemistry is assumed, and a deposited film has more defects. The learned potential PET-MAD-S 1.6 then relaxed each, with or without a brief anneal, and kept whichever of 50 or more local disturbances lowered it, and r²SCAN+rVV10 relaxed it to zero stress. This record uses 4 of them.", "check_against_measurements": "This film and charge haven't been checked. In the method's main check, which it missed, singly charged ions' barriers in SiO₂ and As₂Se₃ were about a quarter too low. Six looser comparisons were from 56% too low to 31% too high, and four disputed or doubtful measurements were missed by factors of 2 to 9.", "known_errors": "Cells' barriers scatter by a median 21% of their mean. A missed chain leaves a barrier too high, and a missed site too low. Searched twice as hard from another seed, 11 barriers under 2.8 eV moved by a mean of 7% (37% at worst). Higher ones are usually too high: 11 moved by a mean of 12% (39% at worst), mostly downwards. The RPA, at r²SCAN's structures, differed from 113 full shells' barriers by a mean of 4%, and VASP's r²SCAN from 14 barriers by 1%. In cells four times as large, 9 barriers at charge +1 moved by a mean of 1.4%, and 3 other saddles weren't found again. Real films have rarer and deeper traps, and other defects, than a few small cells do.", "film_alone": {"atoms_in_a_cell": {"Si": 27, "C": 18, "O": 45, "H": 54}, "density_g_per_cm3": 1.6, "r²SCAN_permittivity_at_Γ_as_a_median_of_three_cells": {"static": 3.08, "optical": 2.09}, "gap_at_Γ_eV": {"r²SCAN": 6.3, "r²SCAN+rVV10": 6.16, "PBEsol": 5.66, "HSE06": 7.13, "DD-PBE0": 9.95}}, "definitions": "A cell's barrier is the highest top on the lowest chain of hops found that takes the guest from its lowest site to a site at least 10 Å away, and counts from the lowest site. The search, in r²SCAN, pulled the guest from the low sites in many directions, ran elastic bands between some of them, converged the saddles that mattered, and relaxed to both sides of each. The other methods were run only at the first site and r²SCAN's one or two highest tops, so they can miss their own highest. It's that atom's own barrier, with no field and no other defect. The charge is the whole cell's, and the barrier has no correction for its images. The film's strain energy is that of its atoms as they stand, with the guest taken away, over the untouched film. Its lasting change compares the last site with the first, each emptied and relaxed. Two of the film's atoms count as bonded up to 0.33 Å over their covalent radii's sum, unless both are Si, Ge, B or P and they share two or more N, O or C neighbours. A bond is listed as broken or made only if their distance also changes by over 0.5 Å, and a metal's contacts with metals, Si or Ge aren't listed.", "this_charge's_mean_energy_over_the_stablest_at_mid-gap_eV": {"r²SCAN": 0.0, "HSE06": 0.26}, "mean_barrier_eV": {"r²SCAN": 2.17, "r²SCAN+rVV10": 2.17, "PBEsol": 1.87, "HSE06": 2.38, "DD-PBE0": 2.76}, "methods_spread_percent_of_r²SCAN's": 41, "methods_agree_on_the_cells'_order": false, "rates": {"about": "log₁₀ of the rate a second of such a move, from each method's mean barrier, with an assumed prefactor of 10¹³ a second, no field, and the film and the charge unchanged. An error of 0.2 eV is 1.5 powers of ten at 400 °C.", "100 °C": {"r²SCAN": -16.3, "r²SCAN+rVV10": -16.3, "PBEsol": -12.3, "HSE06": -19.1, "DD-PBE0": -24.3, "r²SCAN's_slowest_and_fastest_cells": [-17.8, -15.2]}, "400 °C": {"r²SCAN": -3.2, "r²SCAN+rVV10": -3.2, "PBEsol": -1.0, "HSE06": -4.8, "DD-PBE0": -7.7, "r²SCAN's_slowest_and_fastest_cells": [-4.1, -2.7]}}, "by_cell": {"cell 1": {"search": "9 paths that a learned potential proposed, 153 pulls (21 of them drawing together atoms of the film that had lost a bond) and 11 bands met 115 sites and 23 converged saddles, in 11,229 force calls, of which the last 4,140 gained little or nothing.", "barrier_eV": {"r²SCAN": 2.28, "r²SCAN+rVV10": 2.29, "PBEsol": 2.1, "HSE06": 2.43, "DD-PBE0": 2.75}, "r²SCAN": {"lowest_site": {"film's_bonds_changed": {"broken": {"C–H": 1}}, "neighbours_Å": "H 1.69, C 2.14, O 2.29, O 2.36", "guest's_Bader_charge_e": 1.19, "cell's_moment_μB": 5.0, "guest's_Hirshfeld_moment_μB": 4.66, "highest_filled_level": {"over_the_film's_valence_edge_eV": 2.79, "share_on_the_guest": 0.3}, "lowest_empty_level": {"over_the_film's_valence_edge_eV": 6.02, "share_on_the_guest": 0.63}, "film's_strain_energy_eV": 5.06, "atoms_within_3.6_Å_of_the_guest_xyz": "H 0.05 -1.48 0.80; C -1.51 1.46 -0.39; O 0.34 1.64 1.56; O 2.00 -0.15 -1.25; H -1.30 2.10 -1.25; H -2.51 1.06 -0.49; Si -1.19 2.25 1.20; O 1.56 2.35 -1.73; Si 2.00 0.97 -2.47; Si 2.98 -1.35 -0.62; H 1.22 -3.06 -0.51; H -2.81 -1.84 0.04; H 0.00 -2.24 -2.52; H -0.23 0.40 -3.35; O 3.17 -1.02 0.96; Si 1.36 1.63 2.84"}, "highest_top": {"distance_from_the_lowest_site_Å": 4.9, "film's_bonds_changed_since_then": {"broken": {"C–H": 1}, "made": {"C–H": 1}}, "neighbours_Å": "H 1.63, C 2.09", "guest's_Bader_charge_e": 0.52, "cell's_moment_μB": 5.0, "guest's_Hirshfeld_moment_μB": 4.91, "highest_filled_level": {"over_the_film's_valence_edge_eV": 3.54, "share_on_the_guest": 0.57}, "lowest_empty_level": {"over_the_film's_valence_edge_eV": 5.32, "share_on_the_guest": 0.64}, "film's_strain_energy_eV": 2.28, "atoms_within_3.6_Å_of_the_guest_xyz": "H 0.44 0.57 -1.47; C 0.73 1.89 -0.52; H -0.17 2.35 -0.08; H 1.51 1.81 0.26; H -2.93 0.81 -0.04; H -2.67 0.03 -1.60; H 0.92 -2.92 -1.10; H -0.63 -0.60 3.29; H 1.26 1.07 3.09; H 2.52 -2.16 -1.18; C -3.35 0.67 -1.03"}, "hops": [{"top_eV": 1.57, "neighbours_at_the_top_Å": "H 1.79, H 1.84, C 2.09, O 2.31", "next_site_eV": 0.93, "neighbours_there_Å": "C 2.11, C 2.14, O 2.30", "guest_moves_Å": 0.4, "film's_largest_move_Å": 3.0}, {"top_eV": 1.46, "top_is": "the highest point of a pull or a band, as no saddle converged", "neighbours_at_the_top_Å": "C 2.11, C 2.15, O 2.31, O 2.61", "next_site_eV": 1.0, "neighbours_there_Å": "C 2.11, C 2.14, H 2.28, O 2.31", "guest_moves_Å": 0.1, "film's_largest_move_Å": 2.6}, {"top_eV": 1.6, "neighbours_at_the_top_Å": "H 1.76, H 1.84, C 2.10, O 2.33", "next_site_eV": 0.17, "neighbours_there_Å": "H 1.67, C 2.11, O 2.32", "guest_moves_Å": 2.2, "film's_largest_move_Å": 2.9, "lesser_sites_passed": 1}, {"top_eV": 2.28, "neighbours_at_the_top_Å": "H 1.63, C 2.09", "next_site_eV": 1.14, "neighbours_there_Å": "O 2.51", "guest_moves_Å": 3.9, "film's_largest_move_Å": 3.6, "lesser_sites_passed": 1}, {"top_eV": 1.97, "neighbours_at_the_top_Å": "none (the nearest is H at 2.31)", "next_site_eV": 1.16, "neighbours_there_Å": "O 2.59", "guest_moves_Å": 8.2, "film's_largest_move_Å": 0.5, "lesser_sites_passed": 1}], "film's_bonds_changed_at_the_end": {"made": {"C–H": 1}}, "lasting_change_in_the_film_eV": 0.0}}, "cell 2": {"search": "8 paths that a learned potential proposed, 185 pulls (11 of them drawing together atoms of the film that had lost a bond) and 12 bands met 125 sites and 26 converged saddles, in 12,210 force calls, of which the last 3,912 gained little or nothing.", "barrier_eV": {"r²SCAN": 2.11, "r²SCAN+rVV10": 2.09, "PBEsol": 1.83, "HSE06": 2.37, "DD-PBE0": 2.73}, "r²SCAN": {"lowest_site": {"film's_bonds_changed": {"broken": {"C–H": 1}}, "neighbours_Å": "H 1.69, C 2.11, O 2.39, O 2.45", "guest's_Bader_charge_e": 1.2, "cell's_moment_μB": 5.0, "guest's_Hirshfeld_moment_μB": 4.71, "highest_filled_level": {"over_the_film's_valence_edge_eV": 2.6, "share_on_the_guest": 0.28}, "lowest_empty_level": {"over_the_film's_valence_edge_eV": 5.81, "share_on_the_guest": 0.78}, "film's_strain_energy_eV": 5.13, "atoms_within_3.6_Å_of_the_guest_xyz": "H -0.75 -1.07 -1.07; C 0.52 0.22 2.03; O 1.37 1.18 -1.56; O -0.54 2.34 -0.48; H -0.40 0.51 2.54; H 0.85 -0.74 2.44; Si 0.72 2.67 -1.45; Si 1.82 1.43 2.23; O -2.25 2.04 1.43; Si -2.10 2.63 -0.07; Si 2.38 0.32 -2.55; O 3.14 0.95 1.39; H -3.12 -0.93 1.48"}, "highest_top": {"distance_from_the_lowest_site_Å": 0.2, "film's_bonds_changed_since_then": "none", "neighbours_Å": "H 1.63, O 2.48", "guest's_Bader_charge_e": 0.55, "cell's_moment_μB": 5.0, "guest's_Hirshfeld_moment_μB": 4.8, "highest_filled_level": {"over_the_film's_valence_edge_eV": 4.23, "share_on_the_guest": 0.51}, "film's_strain_energy_eV": 1.79, "atoms_within_3.6_Å_of_the_guest_xyz": "H 0.90 -0.68 1.18; C 0.62 0.41 2.13; H -0.38 0.83 2.26; O 1.46 1.37 -1.46; O -0.44 2.61 -0.40; H 0.75 -0.33 2.93; Si 0.81 2.86 -1.39; Si 1.94 1.66 2.27; O -2.17 2.20 1.47; Si -2.02 2.83 -0.01; H 0.65 -0.89 -3.34; H -3.10 -0.73 1.51; Si 2.46 0.53 -2.48"}, "hops": [{"top_eV": 2.11, "neighbours_at_the_top_Å": "H 1.63, O 2.48", "next_site_eV": 1.12, "neighbours_there_Å": "O 2.53", "guest_moves_Å": 2.1, "film's_largest_move_Å": 2.7}, {"top_eV": 1.72, "top_is": "the highest point of a pull or a band, as no saddle converged", "neighbours_at_the_top_Å": "O 2.27", "next_site_eV": 1.11, "neighbours_there_Å": "none (the nearest is O at 3.05)", "guest_moves_Å": 8.1, "film's_largest_move_Å": 0.5, "lesser_sites_passed": 1}], "film's_bonds_changed_at_the_end": {"made": {"C–H": 1}}, "lasting_change_in_the_film_eV": 0.0}}, "cell 3": {"search": "3 paths that a learned potential proposed, 127 pulls (4 of them drawing together atoms of the film that had lost a bond) and 2 bands met 85 sites and 9 converged saddles, in 7,244 force calls, of which the last 3,666 gained little or nothing.", "barrier_eV": {"r²SCAN": 2.21, "r²SCAN+rVV10": 2.2, "PBEsol": 1.84, "HSE06": 2.47, "DD-PBE0": 2.9}, "r²SCAN": {"lowest_site": {"film's_bonds_changed": {"broken": {"C–H": 1}}, "neighbours_Å": "H 1.68, C 2.11, O 2.37, O 2.62", "guest's_Bader_charge_e": 1.2, "cell's_moment_μB": 5.0, "guest's_Hirshfeld_moment_μB": 4.73, "highest_filled_level": {"over_the_film's_valence_edge_eV": 2.46, "share_on_the_guest": 0.27}, "lowest_empty_level": {"over_the_film's_valence_edge_eV": 5.94, "share_on_the_guest": 0.68}, "film's_strain_energy_eV": 5.22, "atoms_within_3.6_Å_of_the_guest_xyz": "H 0.91 1.41 0.09; C 0.12 -2.06 -0.44; O -1.71 -0.03 1.65; H 0.74 -2.12 -1.34; O -2.50 0.33 -0.73; H 0.69 -2.53 0.37; O 0.41 -0.52 2.94; Si -3.06 0.37 0.80; O -1.37 -0.28 -2.95; H -0.77 3.20 0.17; Si -1.18 -0.78 3.00; Si -1.40 -3.01 -0.72; Si -2.67 -0.64 -2.04"}, "highest_top": {"distance_from_the_lowest_site_Å": 9.6, "film's_bonds_changed_since_then": {"made": {"C–H": 1}}, "neighbours_Å": "H 1.63, O 2.19", "guest's_Bader_charge_e": 0.6, "cell's_moment_μB": 5.0, "guest's_Hirshfeld_moment_μB": 4.73, "highest_filled_level": {"over_the_film's_valence_edge_eV": 3.87, "share_on_the_guest": 0.47}, "lowest_empty_level": {"over_the_film's_valence_edge_eV": 5.73, "share_on_the_guest": 0.56}, "film's_strain_energy_eV": 1.97, "atoms_within_3.6_Å_of_the_guest_xyz": "H 0.35 -0.32 -1.56; O -1.17 -1.61 0.92; C -0.45 -1.58 -1.71; H -1.44 1.29 -1.90; H 2.50 -1.13 0.15; Si -1.77 -2.09 -0.59; H 0.39 -2.27 -1.80; H 2.20 -1.03 1.89; H -0.80 -1.33 -2.72; O -2.95 0.89 0.75; H 2.20 0.54 -2.29; H -0.10 3.15 0.68; C 2.97 -0.94 1.12; H 0.93 -3.19 0.33; O -3.13 -1.22 -0.84; C -2.53 1.34 -2.01; Si -3.43 0.39 -0.73; O 2.71 1.90 1.33; Si -1.83 -1.92 2.41"}, "hops": [{"top_eV": 2.2, "neighbours_at_the_top_Å": "H 1.63, H 2.23, O 2.46", "next_site_eV": 0.94, "neighbours_there_Å": "none (the nearest is O at 2.80)", "guest_moves_Å": 4.2, "film's_largest_move_Å": 2.7}, {"top_eV": 2.21, "neighbours_at_the_top_Å": "H 1.63, O 2.19", "next_site_eV": 0.42, "neighbours_there_Å": "H 1.66, C 2.12, O 2.31", "guest_moves_Å": 7.0, "film's_largest_move_Å": 3.2, "lesser_sites_passed": 2}], "film's_bonds_changed_at_the_end": {"broken": {"C–H": 1}, "made": {"C–H": 1}}, "lasting_change_in_the_film_eV": -0.06}}, "cell 4": {"search": "7 paths that a learned potential proposed, 161 pulls (24 of them drawing together atoms of the film that had lost a bond) and 10 bands met 121 sites and 23 converged saddles, in 11,418 force calls, of which the last 3,773 gained little or nothing.", "barrier_eV": {"r²SCAN": 2.09, "r²SCAN+rVV10": 2.11, "PBEsol": 1.7, "HSE06": 2.27, "DD-PBE0": 2.68}, "r²SCAN": {"lowest_site": {"film's_bonds_changed": {"broken": {"C–H": 1}}, "neighbours_Å": "H 1.68, C 2.13, O 2.36, O 2.53", "guest's_Bader_charge_e": 1.22, "cell's_moment_μB": 5.0, "guest's_Hirshfeld_moment_μB": 4.73, "highest_filled_level": {"over_the_film's_valence_edge_eV": 2.39, "share_on_the_guest": 0.4}, "lowest_empty_level": {"over_the_film's_valence_edge_eV": 5.9, "share_on_the_guest": 0.72}, "film's_strain_energy_eV": 5.11, "atoms_within_3.6_Å_of_the_guest_xyz": "H 1.56 -0.26 0.57; C -2.01 0.69 -0.03; O 0.62 -0.48 -2.23; O -0.66 -2.26 -0.93; H -2.25 0.95 -1.07; H -2.68 -0.12 0.28; Si -0.13 -1.93 -2.44; O -0.69 2.74 1.43; O 1.13 2.95 -0.47; Si -2.18 2.12 1.06; O -0.39 -2.80 1.61; Si -1.20 -3.21 0.26; Si 2.06 0.10 -2.82"}, "highest_top": {"distance_from_the_lowest_site_Å": 4.1, "film's_bonds_changed_since_then": "none", "neighbours_Å": "H 1.62, O 2.31", "guest's_Bader_charge_e": 0.58, "cell's_moment_μB": 5.0, "guest's_Hirshfeld_moment_μB": 4.75, "highest_filled_level": {"over_the_film's_valence_edge_eV": 3.97, "share_on_the_guest": 0.47}, "lowest_empty_level": {"over_the_film's_valence_edge_eV": 5.88, "share_on_the_guest": 0.51}, "film's_strain_energy_eV": 2.04, "atoms_within_3.6_Å_of_the_guest_xyz": "H -0.37 0.44 -1.52; C 1.08 0.97 -1.66; O 1.06 1.85 0.90; H 1.85 0.20 -1.67; Si 1.48 2.40 -0.61; H -1.87 -1.86 1.51; O 0.87 -2.57 -1.43; H 0.86 1.23 -2.69; H -1.91 -1.03 -2.32; H -0.30 0.21 3.22; H -3.37 -0.52 0.12; H -1.65 2.18 -2.11; Si 1.03 2.14 2.52; H -1.36 1.56 2.81; H 1.98 -1.15 2.71; C -0.41 1.30 3.29"}, "hops": [{"top_eV": 0.57, "top_is": "the highest point of a pull or a band, as no saddle converged", "neighbours_at_the_top_Å": "H 1.65, C 2.19, O 2.37", "next_site_eV": 0.19, "neighbours_there_Å": "H 1.67, C 2.13, O 2.31", "guest_moves_Å": 2.0, "film's_largest_move_Å": 2.1}, {"top_eV": 0.53, "neighbours_at_the_top_Å": "H 1.65, C 2.09, O 2.28", "next_site_eV": 0.18, "neighbours_there_Å": "H 1.67, C 2.08, O 2.33", "guest_moves_Å": 2.5, "film's_largest_move_Å": 5.3, "lesser_sites_passed": 1}, {"top_eV": 2.09, "neighbours_at_the_top_Å": "H 1.62, O 2.31", "next_site_eV": 1.21, "neighbours_there_Å": "O 2.30", "guest_moves_Å": 1.7, "film's_largest_move_Å": 3.5}, {"top_eV": 1.95, "neighbours_at_the_top_Å": "O 2.44, O 2.63", "next_site_eV": 1.15, "neighbours_there_Å": "O 2.46", "guest_moves_Å": 6.5, "film's_largest_move_Å": 2.5, "lesser_sites_passed": 1}], "film's_bonds_changed_at_the_end": {"made": {"C–H": 1}}, "lasting_change_in_the_film_eV": 0.0}}}, "run_times": ["further relaxations at one charge, in r²SCAN at the searches' cutoff, in our DFT code, 4 runs (145 atoms): 144 to 179 s each on one H100.", "a stretch of the search for hops, in r²SCAN at the searches' cutoff, in our DFT code, 8 runs (145 atoms): 695 to 1,486 s each on one H100.", "searches for saddles and their ends with a learned potential, and not DFT, 8 runs (145 atoms): 610 to 1,192 s each on one shared H100.", "saddles from proposed paths, in r²SCAN at the searches' cutoff, in our DFT code, 4 runs (145 atoms): 122 to 537 s each on one H100.", "bands that could complete a lower chain, in r²SCAN at the searches' cutoff, in our DFT code, 2 runs (145 atoms): 68 to 131 s each on one H100.", "single points in r²SCAN, with the search for lower states, in our DFT code, 11 runs (144 to 145 atoms): 52 to 747 s each on 8 vCPUs (AMD EPYC 9755).", "single points in r²SCAN, then r²SCAN+rVV10, then PBEsol, with the search for lower states, in our DFT code, 10 runs (145 atoms): 207 to 352 s each on 8 vCPUs (AMD EPYC 9755).", "single points in HSE06, then DD-PBE0, with the search for lower states, in our DFT code, 10 runs (145 atoms): 30 to 41 s each on one H100.", "relaxations of the film with the guest taken out, in r²SCAN at the searches' cutoff, in our DFT code, 4 runs (144 atoms): 262 to 426 s each on 4 vCPUs (AMD EPYC 9755)."]}